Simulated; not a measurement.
{"formula": "MgGa2O4", "space_group": "Imma", "property": "point defect", "of": {"defect": "F on O's site", "site": ["O", "8h", 0, 0.009, 0.2375]}, "method": {"name": "r²SCAN supercell at one k-point, searched from several starting structures in PBEsol, corrected for its size, and set against HSE06's band edges", "program": "VASP 6.6.1, with our DFT code for the band edges and the permittivity, and pydefect 0.10.1 for the correction"}, "notes": ["Charges from +1 to −1 were calculated, in a supercell of 84 atoms whose images lie 10.1 Å apart. There, at one mean-value k-point, away from Γ, VASP relaxed twelve defect structures with PBEsol, and then, with r²SCAN, the best at each charge that the defect held. A relaxation stops, often at its first step in the second functional, once it is predicted to gain under 4 meV more in the first or 8 meV in the second, and that gain is counted. One that runs out of steps may have up to 50 meV left. The size correction (after Kumagai and Oba) uses a static permittivity of 9.1 to 10.5 by axis. Of two sites it is on the one that is lowest at a charge of +1, by 0.14 eV in PBEsol. Its other charges were started only there, and on another site its levels may differ.", "The remaining notes are on the crystal's structure and ground state.", "The gap in r²SCAN is typically 20 to 30% too narrow, by our tests."], "caution": "Some of these results are doubtful; see the notes after them.", "values": {"host_band_gap_eV": 4.55, "stable_charges": [1, 0], "transition_levels": [{"charges": "+1/0", "above_valence_band_eV": 4.51, "below_conduction_band_eV": 0.04, "kind": "shallow donor"}], "formation_energy_with_fermi_level_at_valence_band_top_eV": {"+1": -2.67, "0": 1.83}, "formation_energy_with_fermi_level_in_mid_gap_eV": -0.4, "growth_for_these_energies": {"favours_the_defect": "most", "chemical_potentials_from_elements_at_0_K_eV": {"F": -4.3, "O": -3.36}, "in_equilibrium_with": ["solid MgF₂ from the Materials Project", "solid GaO from our own calculations"]}}, "structure": {"cell": {"a": 5.814, "b": 5.898, "c": 8.241}, "sites": [["Mg", "4c", 0.25, 0.25, 0.25], ["Ga", "4a", 0, 0, 0], ["Ga", "4e", 0, 0.25, 0.6347], ["O", "8h", 0, 0.009, 0.2375], ["O", "8i", 0.2359, 0.25, 0.0003]], "relaxed_in": "r²SCAN", "starting_structure": "a calculated one from the Materials Project"}, "ground_state": {"method": "r²SCAN", "program": "our DFT code", "energy_above_hull_meV_per_atom": 6, "magnetic_order": "none"}, "notes_on_the_results": {"notes": ["Aligned by the mean electrostatic potential, HSE06's valence-band top lies 0.83 eV below r²SCAN's, and its conduction-band bottom 0.28 eV above r²SCAN's, whose gap is 3.44 eV with the supercell's settings. Unless it is said below, a deep level stays put while those edges move, so its depth changes by that edge's shift.", "The level (+1/0) is shallow: no deeper state of its electron was found by a search that began in PBEsol, and a hydrogen-like model with a calculated band mass of 0.29 free-electron masses binds it by roughly 0.04 eV.", "At a charge of +1, it has 2 Ga at 2.00 to 2.22 Å and 2 Mg at 2.13 Å, where O had 2 Ga at 1.86 to 1.96 Å and 2 Mg at 2.04 Å.", "At a charge of −1 the extra electrons spread widely from each of the search's usual starting structures that settled in PBEsol, whose conduction band lies too low. So four distorted starting structures were relaxed again at a k-point where that band lies 0.75 eV higher. The lowest structure that kept those electrons localised was relaxed in r²SCAN at the usual k-point, and kept them there too.", "With the Fermi level at the valence-band top, the formation energy is 7.20 eV at a charge of −1. By these runs that charge is never stable, and in a larger cell the defect may not keep it.", "F₂ and O₂ are taken as no richer than at 1000 K and 1 bar, and all else is at 0 K. With the Fermi level less than 2.67 eV above the valence-band top its energy is below zero, so it would form until it had pushed the Fermi level back.", "Only the nearest neighbours are listed, so longer bonds may be left out. HSE06 often makes so wide a gap too narrow, by a few tenths of an eV or, in the widest, by over 2 eV, so levels may lie further from one edge or both than is given, and one just inside the true gap may be missed. The edges' error also passes into the formation energies of charged states, and of those with a shallow or localised carrier.", "The remaining notes are on the crystal's structure and ground state.", "The crystal lies 6 meV per atom above another structure of this formula, one from OQMD in space group P4_122."], "on_the_method": {"known_error": "Twenty donors' levels were 0.15 eV from measured ones on average, but the seven deeper than 0.1 eV were 0.4 off and the worst 1.4; formation energies were 0.5 eV off for Schottky and Frenkel pairs, nearly all in halides, and a like calculation of neutral oxygen vacancies was 0.8 eV off."}}, "run_times": {"this_property": ["Our DFT code, r²SCAN single point (14 atoms, 4×4×4 k-mesh): 5 s on 4 vCPUs (Intel Xeon 6975P-C).", "Our DFT code, HSE06 single point with band energies (14 atoms, 48 k-points, bands at 1 k-point): 23 s on 16 vCPUs (AMD EPYC).", "Our DFT code, r²SCAN single point with band energies (14 atoms, 5×5×5 k-mesh, bands at 4 k-points): 8 s on 4 vCPUs (AMD EPYC).", "Our DFT code, r²SCAN DFPT Γ-point phonons, permittivity and Born charges with their ground state (14 atoms, 4×4×4 k-mesh, further k-points of its own for the field's response): 25 s on 16 vCPUs (AMD EPYC).", "pydefect, finite-size charge corrections, 16 runs: 2 to 3 s each on 4 vCPUs (AMD EPYC), summing to 38 s.", "Its runs, timed or not, include those on the perfect crystal, and any on an element, but not those behind its hull of competing phases."]}}